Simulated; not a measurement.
{"formula": "Sr5Ag4Zn", "space_group": "P4/mmm", "property": "orbital make-up of the electronic states", "method": {"name": "r²SCAN, with Löwdin's projections of the states", "program": "our DFT code", "known_error": "In our tests on 61 crystals, our DFT code and VASP agreed within 0.05 eV on a centre and 1 point on a share nine times in ten, but another choice of orbitals often changes a share by 10 to 60% of itself, and typically moves a centre by 0.1 eV, or by 0.3 for an early metal's d and 0.7 for a metal's p."}, "notes": ["Our DFT code projects the states on free atoms' orbitals, made orthogonal by Löwdin's method, and our own script averages over energy, so counts and shares are approximate.", "A shell's centre is the mean energy of the middle 80% of its filled states, over all its element's atoms, and its marks are the means around their 10% and 90% points. Its count includes its share of the bonds, so a formally empty shell has one too.", "In our tests against measurement (in arXiv:1505.05245 and arXiv:2007.11150), r²SCAN put the d states of Zn and Cd 1.6 to 3.2 eV too high.", "Energies are from the Fermi level, and states are counted down to −12 eV, or −17 for Zn 3d. A shell may have gaps between its marks, so its centre is a mean and needn't be a level. Weight in a distant band can pull a mark far out, and the centre too.", "Densities of states are of both spins, and are converged to about 5%, except beside narrow peaks and in dips. Those at the Fermi level are averaged over about 0.1 eV, so beside a steep edge they take in its tail.", "The rest of the states lies in shells that aren't named, such as most elements' outer s, or in no orbital, as between the atoms. Most metals' empty p shells aren't projected on, so their neighbours' counts and shares take in part of that weight.", "The empty d shell of Sr is projected on for the shares, and not for the counts.", "The d shell of Sr is wide enough to take in part of the neighbours' states, so its weight at the Fermi level can be too high."], "values": {"filled_shells": {"Ag 4d": {"electrons_per_atom": 9.9, "centre_eV": -4.93, "lower_mark_eV": -5.1, "upper_mark_eV": -4.7}, "Zn 3d": {"electrons_per_atom": 10.0, "centre_eV": -7.18, "lower_mark_eV": -7.2, "upper_mark_eV": -7.1}}, "states_at_the_fermi_level_per_eV_per_atom": 0.82, "mean_states_per_eV_per_atom_in_ranges_from_the_fermi_level": {"−1.5 to 0 eV": 0.39, "−0.3 to 0 eV": 0.74, "0 to 0.3 eV": 0.8, "0 to 1.5 eV": 0.64}, "shares_at_the_fermi_level_percent": {"Sr 4d": 65, "Ag 4d": 2, "the rest": 33}, "states_at_the_fermi_level_per_eV_per_atom_of_its_element": {"Sr 4d": 1.06, "Ag 4d": 0.034, "Zn 3d": 0.007}}, "structure": {"cell": {"a": 3.896, "c": 19.447}, "sites": [["Sr", "1a", 0, 0, 0], ["Sr", "2g", 0, 0, 0.1996], ["Sr", "2g", 0, 0, 0.4011], ["Ag", "2h", 0.5, 0.5, 0.1], ["Ag", "2h", 0.5, 0.5, 0.3], ["Zn", "1d", 0.5, 0.5, 0.5]], "relaxed_in": "r²SCAN", "starting_structure": "a calculated one from the Alexandria database"}, "ground_state": {"method": "r²SCAN", "program": "our DFT code", "energy_above_hull_meV_per_atom": 58, "magnetic_order": "none"}, "notes_on_the_results": {"notes": ["Within 1.5 eV of the Fermi level the density of states, per eV and atom and averaged over about 0.1 eV, is highest (0.84) at +0.10 eV. Within 1.5 eV of the Fermi level it is lowest (0.18) at −1.35 eV."]}, "run_times": {"this_property": ["Our DFT code, r²SCAN single point with density of states, 2 runs (10 atoms, 243 k-points, 1,156-point k-mesh for the density of states): 21 to 31 s each on 16 vCPUs (AMD EPYC).", "Of these, the runs added for the analysis of the shells (methods run: r²SCAN) used 5.6 vCPU-minutes.", "Of these, the runs added for the analysis of the Fermi level (methods run: r²SCAN) used 8.3 vCPU-minutes.", "A calculation may also rest on runs that weren't added for it."]}}